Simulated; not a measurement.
{"formula": "NaPaTiO5", "space_group": "C2/c", "property": "spin–orbit splittings at the band edges", "method": {"name": "r²SCAN with spin–orbit coupling", "program": "dft", "known_error": "In our tests on 11 semiconductors with no atom heavier than tellurium, r²SCAN's split-off energies were typically 5% under the measured ones (in Carrier and Wei, arXiv:cond-mat/0403409), while its gaps are usually too narrow, and its spin splittings have had only one test against measurement (Sakano et al., arXiv:1205.3005)."}, "notes": ["The bands, and so the gap, were made self-consistent with spin–orbit coupling, with no atom moved.", "The crystal has an inversion, which with time reversal keeps every level twofold, so no band's spins are split.", "Coordinates of k are in the reciprocal axes of the conventional cell.", "The remaining notes are on the crystal's structure and ground state.", "Few compounds of Pa have been made, so a missing competing phase is likelier than usual.", "Where empty 5f levels set the gap, that in r²SCAN can be far narrower than a hybrid functional's, and we haven't tested it against measurement.", "With spin–orbit coupling a gap in r²SCAN is usually too narrow, so it needn't be nearer the real one than the gap without."], "caution": "Some of these results are doubtful; see the notes after them.", "structure": {"cell": {"a": 7.94, "b": 9.229, "c": 8.07, "beta": 117.16}, "sites": [["Na", "4e", 0, 0.3224, 0.25], ["Pa", "4a", 0, 0, 0], ["Ti", "4e", 0, 0.6582, 0.25], ["O", "4e", 0, 0.0737, 0.25], ["O", "8f", 0.0434, 0.2281, 0.5883], ["O", "8f", 0.1935, 0.4668, 0.873]], "relaxed_in": "r²SCAN", "starting_structure": "a calculated one from the Alexandria database"}, "values": {"r²SCAN_gap_without_the_coupling_eV": 3.83, "r²SCAN_gap_with_the_coupling_eV": 3.53, "valence_top_at": "zone-boundary point k = (0, 1, 0)", "conduction_bottom_at": "zone-boundary point k = (0.5, 0.5, 0)", "valence_spin_splitting_meV": 0, "valence_spin_splitting_coefficient_α_eV_Å": 0, "conduction_spin_splitting_meV": 0, "conduction_spin_splitting_coefficient_α_eV_Å": 0}, "ground_state": {"method": "r²SCAN", "program": "dft", "energy_above_hull_meV_per_atom": 73, "magnetic_order": "none"}, "notes_on_the_results": {"notes": ["Without the coupling, the conduction edge at Γ has three levels within 244 meV. With it, the second pair of levels there lies 169 meV higher than the first, and the third 395 meV higher. The closest fit to one threefold level has a split-off energy of 260 meV, with the reverse of the coupling's sign in p orbitals. That doesn't count as a value, since they may be unrelated f levels of Pa.", "Without the coupling, the valence edge isn't a threefold level that lies clear of the other bands, so it gets no split-off energy."]}, "run_times": {"this_property": ["r²SCAN+SOC single point with band energies (16 atoms, 36 k-points, with a search for the band edges over many further k-points): 8 s on 16 vCPUs (AMD EPYC)."]}}